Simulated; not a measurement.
{"formula": "CrFeAl4", "space_group": "P4/mmm", "property": "plasma frequency and Fermi velocity", "method": {"name": "r²SCAN", "program": "The DFT code and BoltzTraP2 26.3.1", "known_error": "In our tests on 28 metals, its plasma frequencies missed the measured ones by 13% in the median and were mostly too high, most of all in the magnets Fe and FeSn, at 1.7 and 2.6 times the measured."}, "notes": ["BoltzTraP2 interpolated the bands from 1088 irreducible k-points. The sums over the Fermi surface are at 300 K, without spin–orbit coupling. The plasma frequency is Drude's, unscreened. All electrons are taken to have one mean free path λ, which isn't calculated. Correlations that make electrons heavier are left out.", "These are the figures of the magnetic order that is given, and can change much with that order.", "The remaining notes are on the crystal's structure and ground state.", "r²SCAN puts the magnetic metals Cr, Fe and Co too low in energy beside many of their compounds, so one that has been made can seem unstable, most of all where that element is among its competing phases.", "r²SCAN can give a metal moments that are too large, or that the real one lacks, and can choose the wrong order."], "values": {"plasma_frequency_eV": 1.97, "rms_fermi_velocity_1e5_m_per_s": 4.45, "resistivity_times_mean_free_path_1e-16_ohm_m2": 61.3, "lowest_plasma_frequency_eV": 0.36, "highest_plasma_frequency_eV": 2.4, "resistivity_times_mean_free_path_along_best_axis_1e-16_ohm_m2": 41.7, "resistivity_times_mean_free_path_along_worst_axis_1e-16_ohm_m2": null}, "structure": {"cell": {"a": 3.021, "c": 8.771}, "sites": [["Cr", "1a", 0, 0, 0], ["Fe", "1d", 0.5, 0.5, 0.5], ["Al", "2g", 0, 0, 0.3523], ["Al", "2h", 0.5, 0.5, 0.165]], "relaxed_in": "r²SCAN", "starting_structure": "a calculated one from the Open Quantum Materials Database"}, "ground_state": {"method": "r²SCAN", "program": "dft", "energy_above_hull_meV_per_atom": 45, "magnetic_order": "antiferromagnetic"}, "notes_on_the_results": {"notes": ["The plasma frequency is 2.40 eV in the ab plane and 0.36 along c, with a root mean square of 1.97. On their own k-mesh, these sums have 0.10 states per eV and atom at the Fermi level.", "The resistivity times λ is 41.7 × 10⁻¹⁶ Ω m² in the ab plane and 1100 along c, with a harmonic mean of 61.3. A product of over 999 isn't given as a value, since it is only rough, and the k-mesh's noise can make it far too low."]}, "run_times": {"this_property": ["r²SCAN single point with band energies, 11 runs (24 atoms, 256 k-points, spin-polarised): from 20 s (bands at 40 k-points) to 76 s (bands at 320 k-points) on 16 vCPUs (AMD EPYC), summing to 8.8 min.", "BoltzTraP2, band interpolation and Boltzmann transport, 5 runs (24 atoms, 10 bands): from 4 s (40 irreducible k-points) to 14 s (1,088 irreducible k-points) on 4 vCPUs (AMD EPYC), summing to 33 s.", "Together these used 2.4 vCPU-hours."]}}